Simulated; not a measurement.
{"property": "core-level binding energies and their shifts (XPS)", "surface": "bare monoclinic HfO₂(-111)", "species": "NF3 (nitrogen trifluoride), adsorbed whole. Its N is bonded to 1 Hf of the surface.", "structure_from": "r²SCAN+rVV10 in our DFT code relaxed it, after a search with a learned potential. It's the lowest structure found in which the adsorbate stays whole, but the search also met a lower product of a reaction. In that functional it lies at -0.51 eV from the clean slab and the free adsorbate.", "series": ["Core levels after adsorption of fluorinating gases on bare monoclinic HfO₂(-111), changing the gas", "Core levels after adsorption of the compounds MF3 on bare monoclinic HfO₂(-111), changing the central atom M", "Core levels after adsorption of NF3 on bare oxides, changing the oxide", "Core levels after adsorption of NF3 on monoclinic HfO₂(-111), changing how the surface is ended"], "slab": "The slab was cut from the bulk crystal, with 3 trilayers, of which the lowest is held. Its back is bare and relaxed. Here its cell has 72 O, 36 Hf, N and 3 F in all, on 1.31 nm², which makes 0.76 of the added species per nm².", "definition": "A binding energy is the energy that takes one electron out of that atom's core shell, with the other electrons relaxed and the nuclei held, as in the main line of an X-ray photoelectron spectrum (XPS). It counts from the clean face's vacuum level, with the substrate's own lines held where they are on the clean face, as spectra are aligned in practice. A measured spectrum counts from the sample's Fermi level, and so lies several eV lower, so it's the distances between the lines here, the substrate's included, that compare with one. A shift is this line less the other, so that a positive one is a higher binding energy. Its initial-state part is the change in the depth of the shell's Kohn–Sham level without a hole, and its final-state part is the rest, which is negative where the hole is better screened. Satellites, multiplets and vibrations are left out.", "method": "Plane-wave PAW DFT in VASP 6.6.1, in r²SCAN, HSE06 and PBEsol, all on that one structure, with a cutoff of 450 eV, real-space projectors, Gaussian smearing of 0.05 eV, the Γ point, and the Coulomb kernel cut off across the vacuum. The PAW files are O, Hf_sv_GW, N_GW and F. Each energy is the difference of two self-consistent total energies, with and without the hole (ΔSCF). The hole is spherical and has no spin, and the rest of the core is frozen. The runs have no spin. The electron leaves the slab. Our own classical correction turns the thin slab, with a hole in every cell, into a thick solid with one hole. It treats the hole as a charge in a layered dielectric (after Komsa and Pasquarello, Phys. Rev. Lett. 110, 095505, 2013), whose permittivity is the slab's own answer to a field in r²SCAN. With a hole the bands' fillings are held, with few or no empty bands, so VASP's warnings of too few bands and of their order are expected. The energy is minimised until a step gains under 3 meV, or for at most 16 steps (twice, if those still gain over 30), in PBEsol from the ground state's orbitals, and then in each other functional from the last one's. That aims at the state which grows out of the ground state, though where the hole pulls an empty level down, electrons can drift into it. Charges are Bader's, from critic2, and count the hole's own. They're only a rough guide to a shift, since a hole makes its atom's basin swell, and the border between two atoms of one element moves easily. So a species' gain of Bader electrons overstates what the hole draws from the slab, most of all where its atom is bonded to the surface. A bond here is a distance within about 0.4 Å of the sum of two covalent radii.", "scale": "The calculation gives only differences, so each functional is made to match one measured line of each element, which no shift depends on: N 1s at 405.52 eV in NH3 gas (as given by Jana and Herbert, 2023); F 1s at 694.31 eV in HF gas (as given by Beach, 1985); Hf 4f7/2 at 14.2 eV from the Fermi level in hafnium (as given by the X-Ray Data Booklet), with HSE06 made to match r²SCAN on HfCl4 gas instead; O 1s at 539.9 eV in H2O gas (as given by Ozaki et al., 2016). ", "known_errors": "Our lab check was on OH, water and small molecules on oxides, half of them on TiO₂. r²SCAN missed 14 measured shifts between two lines of one element in one sample by 0.30 eV on average, or 11% of their mean size (HSE06 by 0.31 eV and PBEsol by 0.29 eV), and by 1.1 at most, and had the right sign in 14 of the 14 of 0.2 eV or more. It missed 4 distances between lines of unlike elements by 0.34 eV on average, or 0.16% (HSE06 by 0.26 eV and PBEsol by 0.53 eV), and by 0.5 at most. That met our own marks. It had no case like this one, with such a species on this sort of substrate, so these values' errors may be larger. A transition metal's own line in a compound is less sure: r²SCAN missed 6 measured shifts of Ti, Cr, Fe and Co between gases by 0.45 eV on average, or 18% (HSE06 by 0.30 eV). The scale of Hf is set in a metallic crystal, and carries over to other materials less well. On such scales r²SCAN's binding energies of gases were off from measurements by -0.1 to +0.1 eV for Sn, -1.2 to -0.3 eV for Ti, -1.1 to -0.3 eV for Cr, +0.3 to +0.4 eV for Fe and +0.2 to +0.9 eV for Co (at most 0.3%), and no other element was tested. A distance between such a line and another element's has that error too, and shifts between like compounds should be surer. On the molecules by which we chose the PAW files, r²SCAN's shifts differed on average from those of all-electron PySCF, whose whole core relaxes, by 0.04 eV for N (1%; 8 molecules; 0.02 eV in the final-state part alone), 0.03 eV for F (3%; 8 molecules; 0.01 eV in the final-state part alone), 0.04 eV for Hf (2%; 3 molecules; 0.25 eV in the final-state part alone) and 0.03 eV for O (2%; 8 molecules; 0.05 eV in the final-state part alone). In tests on a few insulators and semiconductors, a line moved by 0.03 eV on average and 0.16 at most with the holes twice as far apart, at the same coverage (21 holes, in PBEsol); by 0.03 eV on average and 0.10 at most with a thicker slab (9 holes, in PBEsol); by 0.01 eV on average and 0.08 at most with a finer k-mesh (15 holes, in PBEsol); by 0.03 eV on average and 0.13 at most with a cutoff of 600 eV and exact projectors (9 holes, in r²SCAN). Between our thin slabs of one compound, the distance of the substrate's own lines from each other varies by up to about 0.4 eV (0.7 in SrTiO₃). No shift of a surface species from a free molecule was checked against measurements, and such a one also has the error of the face's vacuum level. The lines are for this coverage, and include the field of the species in the other cells. In three PBEsol tests outside metals, a quarter of the coverage moved a line by 0.14 to 0.37 eV, or 14 to 27% of the species' change to the vacuum level. A line also depends on its structure: bonds 0.02 Å shorter moved one molecule's Hf 4f by 0.22 eV.", "substrate": {"about": "Its own lines are of a hole on one atom near the clean slab's middle, which is only 4 Å under its outermost atoms, moved by their initial-state shifts to the mean of that element's atoms there.", "binding_energy_eV": {"Hf 4f7/2": {"r²SCAN": 21.57, "HSE06": 21.54, "PBEsol": 21.24}, "O 1s": {"r²SCAN": 535.48, "HSE06": 535.48, "PBEsol": 535.65}}, "standard_deviation_of_those_atoms'_levels_in_r²SCAN_eV": {"Hf": 0.1, "O": 0.33}, "electronic_permittivity_in_the_slab's_middle_in_r²SCAN": 4.5, "change_of_the_vacuum_level_from_the_clean_face's_in_r²SCAN_eV": -0.16}, "lines": [{"line": "N 1s", "atom": "N1", "which_is": "N in NF3, bonded to 3 F, and to Hf of the surface", "atoms_like_it_with_itself": 1, "bond_lengths_ang": {"F": [1.36, 1.37, 1.37], "surface Hf": [2.59]}, "height_over_the_clean_face's_outermost_heavy_atom_ang": 1.4, "doubt": "Its energy was slow to settle, probably as electrons drifted into a level that the hole pulls down. So every functional's value may include some or all of that transfer, and a measured line may be split, or lie higher. ", "binding_energy_eV": {"r²SCAN": 412.75, "PBEsol": 412.5}, "shifts": [{"from": "free NF3's N bonded to 3 F", "eV": {"r²SCAN": -1.46, "PBEsol": -1.63}, "initial-state_part_in_r²SCAN_eV": 1.05, "final-state_part_in_r²SCAN_eV": -2.51}], "in_r²SCAN": {"bader_charge_without_and_with_the_hole_e": [0.84, 0.48], "species'_gain_of_bader_electrons_with_the_hole": 0.46, "correction_for_the_hole's_images_already_included_eV": 2.42}}, {"line": "F 1s", "atom": "F2", "which_is": "F in NF3, bonded to N", "atoms_like_it_with_itself": 3, "bond_lengths_ang": {"N": [1.37]}, "height_over_the_clean_face's_outermost_heavy_atom_ang": 2.1, "doubt": "Its energy was slow to settle, probably as electrons drifted into a level that the hole pulls down. So every functional's value may include some or all of that transfer, and a measured line may be split, or lie higher. ", "binding_energy_eV": {"r²SCAN": 693.78, "HSE06": 694.07, "PBEsol": 693.77}, "shifts": [{"from": "free NF3's F bonded to N", "eV": {"r²SCAN": -1.02, "HSE06": -0.78, "PBEsol": -1.0}, "initial-state_part_in_r²SCAN_eV": 0.76, "final-state_part_in_r²SCAN_eV": -1.78}], "in_r²SCAN": {"bader_charge_without_and_with_the_hole_e": [-0.28, 0.21], "species'_gain_of_bader_electrons_with_the_hole": 0.32, "correction_for_the_hole's_images_already_included_eV": 2.58}}, {"line": "Hf 4f7/2", "atom": "Hf3", "which_is": "surface Hf bonded to 6 O, and to N of the species", "atoms_like_it_with_itself": 1, "bond_lengths_ang": {"O": [2.02, 2.08, 2.1, 2.15, 2.23, 2.24], "species N": [2.59]}, "height_over_the_clean_face's_outermost_heavy_atom_ang": -1.1, "binding_energy_eV": {"r²SCAN": 21.83, "HSE06": 21.84, "PBEsol": 21.48}, "shifts": [{"from": "the substrate's own line", "eV": {"r²SCAN": 0.26, "HSE06": 0.3, "PBEsol": 0.24}, "initial-state_part_in_r²SCAN_eV": 0.18, "final-state_part_in_r²SCAN_eV": 0.08}], "in_r²SCAN": {"bader_charge_without_and_with_the_hole_e": [2.63, 2.75], "correction_for_the_hole's_images_already_included_eV": 2.17}}], "agreement_of_the_functionals": {"shifts_whose_sign_they_agree_on": 3, "shifts_whose_sign_they_disagree_on": 0, "their_mean_span": "0.29 eV, or 32% of the shifts' mean size"}, "clean_face's_top_atoms'_binding_energies_in_r²SCAN_eV": ["Hf bonded to 6 O, 1.4 Å deep: 21.67", "Hf bonded to 7 O, 1.4 Å deep: 21.33"], "structure": {"about": "In Å, with z along the outward normal. The atoms with lines are numbered, and the rest of the species and the slab's nearest atoms follow.", "cell_ang": [[11.87, 0.0, 0.0], [-4.945, 11.033, 0.0], [0.0, 0.0, 21.0]], "atoms": ["N1 0.00 0.00 0.00", "F2 -1.17 0.25 0.66", "Hf3 -0.30 -0.07 -2.57", "F 0.42 -1.17 0.58", "F 0.85 0.92 0.52", "O -0.24 -0.40 -4.56", "O -1.50 -1.62 -1.88", "O 1.72 0.50 -2.56", "O 0.93 -1.82 -2.39", "O -2.33 0.39 -3.36", "O -0.90 2.01 -1.97", "O 1.83 3.00 -1.43", "Hf -1.99 0.47 -5.46", "Hf -3.36 -1.50 -2.86", "Hf 2.85 -1.28 -2.88", "Hf -0.35 -3.50 -2.34", "Hf -2.76 2.40 -2.88"]}, "run_times": ["the ground state of a slab in VASP, in PBEsol and then r²SCAN and then HSE06, with its answer to a field (112 atoms): 2,817 s on 16 vCPUs (AMD EPYC).", "a core hole of a slab in VASP, in PBEsol and then r²SCAN and then HSE06, 3 runs (112 atoms): 1,892 to 2,385 s each on 16 vCPUs (AMD EPYC, Intel Xeon)."]}